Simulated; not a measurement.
{"formula": "V4Mn3Rh", "space_group": "P4/mmm", "property": "electric field gradients and quadrupole couplings", "method": {"name": "r²SCAN", "program": "dft", "known_error": "In our tests on 74 crystals, none a known magnet or with a U, 83 quadrupole couplings lay typically 10% from the measured ones, but small ones can be far off, and in four salts with nearly degenerate d orbitals Fe's Mössbauer splittings were mostly 1.6 to 3 times too large."}, "notes": ["The gradients are for atoms at rest. Vzz is the tensor's principal value of largest size. A coupling is the size of eQVzz/h, for the isotope's tabulated quadrupole moment Q (Stone, IAEA, INDC(NDS)-0833, 2021). A site's number counts its element's sites in the structure's order.", "The gradients are those of the magnetic state, whose order, uneven filling of the orbitals or slight distortion can give a site a gradient or an asymmetry that the structure's symmetry forbids. Where it makes a site's atoms differ, the largest is given. An NQR line leaves out the hyperfine field of that order, which would split it.", "The remaining notes are on the crystal's structure and ground state.", "r²SCAN can give a metal moments that are too large, or that the real one lacks, and can choose the wrong order.", "r²SCAN's large moments on V made several metals' volumes over 5% too large in our tests."], "caution": "Some of these results are doubtful; see the notes after them.", "structure": {"cell": {"a": 4.238, "c": 6.044}, "sites": [["V", "4i", 0, 0.5, 0.2465], ["Mn", "1a", 0, 0, 0], ["Mn", "1b", 0, 0, 0.5], ["Mn", "1c", 0.5, 0.5, 0], ["Rh", "1d", 0.5, 0.5, 0.5]], "relaxed_in": "r²SCAN", "starting_structure": "a calculated one from the Alexandria database"}, "values": {"sites": {"V": {"Vzz_1e21_V_per_m2": -0.39, "asymmetry": 0.17, "Vzz_axis": "at right angles to c", "isotope": "51V", "quadrupole_coupling_size_MHz": 0.492, "highest_NQR_line_MHz": 0.105}, "Mn1": {"Vzz_1e21_V_per_m2": null}, "Mn2": {"Vzz_1e21_V_per_m2": -0.87, "asymmetry": 0.0, "isotope": "55Mn", "quadrupole_coupling_size_MHz": 6.95, "highest_NQR_line_MHz": 2.08}, "Mn3": {"Vzz_1e21_V_per_m2": 0.8, "asymmetry": 0.0, "isotope": "55Mn", "quadrupole_coupling_size_MHz": 6.39, "highest_NQR_line_MHz": 1.92}, "Rh": {"Vzz_1e21_V_per_m2": 3.87, "asymmetry": 0.0}}}, "ground_state": {"method": "r²SCAN", "program": "dft", "energy_above_hull_meV_per_atom": 57, "magnetic_order": "ferrimagnetic"}, "notes_on_the_results": {"notes": ["In 10²¹ V/m², Vzz comes out as −0.33 (asymmetry 0.00) at Mn1. That isn't given as a value, since it changes much with the k-points.", "By Löwdin's projections, V's d orbitals hold 3.90 electrons, and dxy + dx²−y² − (dxz + dyz)/2 − dz² is −0.08, with z along the axis of Vzz. These counts move charge from anions to cations, so they compare only between sites with like neighbours, and to about 0.03 electron. A positive imbalance makes Vzz more positive, but uneven p orbitals, which aren't counted, often outweigh it.", "At Mn2, Mn3 and Rh, a coarser mesh of k-points may change the gradient by up to a quarter, or by 0.04 × 10²¹ V/m² where it is small."]}, "run_times": {"this_property": ["r²SCAN single point with electric field gradients, 2 runs (8 atoms, spin-polarised): 70 s (1,694 k-points) and 2.3 min (3,528 k-points) on 16 vCPUs (Intel Xeon).", "r²SCAN single point (8 atoms, 810 k-points, spin-polarised): 88 s on 4 vCPUs (AMD EPYC).", "Together these used 61 vCPU-minutes."]}}